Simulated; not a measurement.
{"formula": "DyHoNBr3", "space_group": "C2/m", "property": "Bader charges", "method": {"name": "r²SCAN+rVV10, with Bader's analysis of the density", "program": "our DFT code", "known_error": "In our tests on ten compounds of lanthanides with 4f in the core, our DFT code's charge on the lanthanide was 0.03 to 0.08 e higher than VASP's, and no other element's differed by more."}, "notes": ["A Bader charge is not an oxidation state: in a salt it's usually smaller, and in an alloy it also counts how the atoms share the space.", "Our own script averages the atoms' charges, and gives any maximum of the density on a bond between two like atoms of a non-metal or metalloid to those atoms.", "The remaining notes are on the crystal's structure and ground state.", "Dy and Ho are calculated as trivalent, with their 4f electrons held in the core, so those moments and levels are left out. Their PAW files are pslibrary's, regenerated with an added f projector that was set by agreement with VASP.", "The gap in r²SCAN+rVV10 is usually too narrow, but the 4f levels that are left out, above all Pr's and Tb's, can really lie inside a wide gap, and make the real one narrower still."], "structure": {"cell": {"a": 16.804, "b": 3.832, "c": 10.969, "beta": 121.45}, "sites": [["Dy", "4i", 0.1344, 0, 0.2862], ["Ho", "4i", 0.4198, 0, 0.0443], ["N", "4i", 0.4263, 0, 0.8466], ["Br", "4i", 0.0484, 0, 0.7407], ["Br", "4i", 0.224, 0, 0.1164], ["Br", "4i", 0.3375, 0, 0.4849]], "relaxed_in": "r²SCAN+rVV10", "starting_structure": "a calculated one from the Open Quantum Materials Database"}, "values": {"mean_charges_e": {"Dy": 2.0, "Ho": 1.93, "N": -1.8, "Br": -0.71}, "mean_basin_volumes_Å3": {"Dy": 15.6, "Ho": 15.1, "N": 17.0, "Br": 34.1}}, "ground_state": {"method": "r²SCAN+rVV10", "program": "our DFT code", "energy_above_hull_meV_per_atom": 4, "magnetic_order_without_4f_moments": "none"}, "run_times": {"this_property": ["Our DFT code, r²SCAN+rVV10 single point with Bader charges (12 atoms, 144 k-points): 17 s on 16 vCPUs (Intel Xeon)."]}}